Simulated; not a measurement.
{"formula": "Rb2LiRuCl6", "space_group": "P-3m1", "property": "magnetic ordering temperature, exchange couplings and magnons", "method": {"name": "r²SCAN+rVV10 fit to collinear orders' energies, with a classical Monte Carlo", "program": "The DFT code and UppASD 6.0.2", "known_error": "On insulators in our tests, it came within a quarter of the measured ordering temperature for 8 of 17, and was mostly too high."}, "notes": ["These values belong to the calculated collinear order, which may well not be the real one, and another order would have others.", "The couplings are from the energies of collinear orders, with the relaxed crystal held. 12 runs were made, in cells of up to 40 atoms. The k-meshes have 24 to 75 points. The order's distortion, which is averaged out of the structure, is left out of these runs too. It lowers the calculated order, so the model can understate that order's stability and its ordering temperature.", "The Curie–Weiss temperature is much rougher than an ordering temperature, and can have the wrong sign where couplings compete.", "With the same couplings, quantum spins S would have mean-field and Curie–Weiss temperatures (S + 1)/S times as large as these classical ones.", "The remaining notes are on the crystal's structure and ground state.", "Without a U, the gap in r²SCAN+rVV10 of a compound with moments on an open d shell can be several times too narrow.", "r²SCAN+rVV10 can choose the wrong magnetic order, or give one to a crystal that really has none."], "caution": "Some of these results are doubtful; see the notes after them.", "structure": {"cell": {"a": 6.907, "c": 5.912}, "sites": [["Rb", "2d", "1/3", "2/3", 0.2604], ["Li", "1a", 0, 0, 0], ["Ru", "1b", 0, 0, 0.5], ["Cl", "6i", 0.1616, 0.8384, 0.7337]], "relaxed_in": "r²SCAN+rVV10", "starting_structure": "a calculated one from the Materials Project"}, "values": {"neel_temperature_K": null}, "ground_state": {"method": "r²SCAN+rVV10", "program": "dft", "energy_above_hull_meV_per_atom": 0, "magnetic_order": "antiferromagnetic", "kind_of_order_is_decided_in_this_method": false}, "notes_on_the_results": {"notes": ["Those differ slightly, which adds to the error of any difference between the runs, and can by itself fail a check.", "The fit is too poor for any of the figures below to be given as a value. Such a misfit comes from couplings of more than two spins, from orbitals that are filled differently in different orders, or from longer couplings than could be fitted.", "They are fitted to E = −Σ J e·e over pairs of unit vectors, so a positive J favours parallel spins. There are 3 couplings, out to 9.1 Å, which take in those of longer bonds. Of the couplings, 1 is too small to tell from none, and taken as none. The fit misses the energies by 1.9 meV per spin, where those energies span 15 meV per spin. The spins are Ru 1.0 μB, by the orders' net moments.", "The chief couplings in meV, each with the first atom's number of such neighbours and how their spins lie: Ru–Ru −1.91 (6 at 6.91 Å, 67% opposed), +0.72 (12 at 9.09 Å, 33% opposed).", "All of one atom's couplings add up to: Ru +6.70 meV. In such a sum each counts as positive where it favours this order. In the model, parallel spins lie 4.8 meV per spin above this order, with the structure held.", "Cooled in UppASD, the model ends in a spiral or canted state, 1.7 meV per spin below this order. That gain is 33.3% of the cooled state's energy. In that state the Ru–Ru pairs at 6.91 Å that are parallel in this order have a mean cosine of −0.50, and the Ru–Ru pairs at 9.09 Å that are opposed in this order have a mean cosine of +0.50. The gain is under twice what the fit misses its own energies by, so it doesn't show which state is really lower.", "In a classical Monte Carlo (UppASD) the cooled state orders at 26 K, against 39 K in mean field. That state isn't the collinear order that was calculated. The order's stiffness depends on distant couplings, which stand in for all longer ones, so the Monte Carlo's figure is rough. The Curie–Weiss temperature is −11 K for these classical spins.", "The remaining notes are on the crystal's structure and ground state.", "The magnetic order is undecided, since the lowest states are too close to rank with confidence.", "In its magnetic order, a distortion strains the crystal by up to 0.9% and shifts atoms by up to 0.04 Å, which is averaged out in the structure that is given.", "The ground state leaves out spin–orbit coupling, which is strong on Ru, and can change or remove the moments, and with them the order and any gap."]}, "run_times": {"this_property": ["r²SCAN+rVV10 single point, 10 runs (spin-polarised): from 6 s (20 atoms, 48 k-points) to 65 s (40 atoms, 24 k-points) on 16 vCPUs, summing to 5.7 min.", "r²SCAN+rVV10 single point, 2 runs (20 atoms, 75 k-points, spin-polarised): 24 to 29 s each on 16 vCPUs.", "UppASD, classical Heisenberg Monte Carlo temperature scan with the model's ground state (2 spins and 18 couplings per cell, supercells of some thousands of spins): 24 s on 16 vCPUs (Intel Xeon).", "Together these used 1.9 vCPU-hours."]}}